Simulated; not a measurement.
{"formula": "Nb6AlSn", "space_group": "Pm-3", "property": "plasma frequency and Fermi velocity", "method": {"name": "r²SCAN", "program": "The DFT code and BoltzTraP2 26.3.1", "known_error": "In our tests on 28 metals, its plasma frequencies missed the measured ones by 13% in the median and were mostly too high, most of all in the magnets Fe and FeSn, at 1.7 and 2.6 times the measured."}, "notes": ["BoltzTraP2 interpolated the bands from 589 irreducible k-points. The sums over the Fermi surface are at 300 K, without spin–orbit coupling. The plasma frequency is Drude's, unscreened. All electrons are taken to have one mean free path λ, which isn't calculated. Correlations that make electrons heavier are left out.", "These are the figures of the magnetic order that is given, and can change much with that order."], "caution": "The crystal's structure or ground state is in some doubt; see the notes after the results.", "structure": {"cell": {"a": 5.245}, "sites": [["Nb", "6f", 0.2411, 0, 0.5], ["Al", "1a", 0, 0, 0], ["Sn", "1b", 0.5, 0.5, 0.5]], "relaxed_in": "r²SCAN", "starting_structure": "a calculated one from the Materials Project"}, "values": {"plasma_frequency_eV": 3.74, "rms_fermi_velocity_1e5_m_per_s": 2.68, "resistivity_times_mean_free_path_1e-16_ohm_m2": 11.0, "spin_polarisation_of_current_percent": -3}, "ground_state": {"method": "r²SCAN", "program": "dft", "energy_above_hull_meV_per_atom": 23, "magnetic_order": "ferromagnetic", "kind_of_order_is_decided_in_this_method": false}, "notes_on_the_results": {"notes": ["The mean plasma frequency is 2.61 eV for the majority spin and 2.68 eV for the minority spin, which add in squares. In these sums the two spins have 0.76 and 0.58 states per eV and atom, with root-mean-square velocities of 2.48 and 2.91 × 10⁵ m/s. With one relaxation time, the current's spin polarisation is 3%, in favour of the minority spin.", "The remaining notes are on the crystal's structure and ground state.", "The magnetic order is undecided, since the lowest states are too close to rank with confidence. DFT often gives a metal weak moments that the real one lacks, so this one's may not be real."]}, "run_times": {"this_property": ["r²SCAN single point with band energies, 7 runs (8 atoms, 686 k-points, spin-polarised): from 10 s (bands at 38 k-points) to 24 s (bands at 320 k-points) on 16 vCPUs (AMD EPYC), summing to 2.0 min.", "BoltzTraP2, band interpolation and Boltzmann transport, 4 runs (8 atoms): from 6 s (17 bands, 38 irreducible k-points) to 9 s (20 bands, 589 irreducible k-points) on 4 vCPUs (AMD EPYC), summing to 30 s.", "Together these used 35 vCPU-minutes."]}}